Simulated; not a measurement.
{"formula": "YAsS4", "space_group": "P-1", "property": "lattice thermal conductivity", "of": {"temperature_K": 600}, "method": {"name": "the phonons' Boltzmann equation with three-phonon, four-phonon and isotope scattering, and wave-like tunnelling between branches, on forces from r²SCAN+rVV10", "program": "The DFT code, phono3py 4.13 and FourPhonon 1.3, with our own scripts for the force constants", "known_error": "In our test of r²SCAN+rVV10 near 300 K on 14 crystals of layers or chains, and none of molecules, it was typically a factor of 1.4 from the measured value, and mostly too high."}, "notes": ["The crystal is taken as perfectly ordered, and any mixing of its elements on one kind of site, as in a solid solution, would usually lower the conductivity, and greatly if their masses differ widely.", "The conductivity is a mean over directions, for the perfect lattice as it is at 0 K, whether or not that survives to this temperature.", "The force constants were fitted to the forces in 142 randomly displaced supercells, with Born charges found by perturbation theory with r²SCAN.", "Across weak bonds the value is the least sure: in three layered crystals, other random supercells moved it by 11 to 24%, and the ratio of the best direction to the worst by up to 37%.", "The strongest bonds set the cubic forces' share, which says little of a loosely held atom.", "The carriers' medians are weighted by the heat that each mode carries, and that of the free path needn't be the product of the other two. These medians follow whichever modes still carry the heat, so more scattering can raise them.", "The carriers' speed along a direction is only its part that way, and the figures that name no direction are of the mean.", "Branches are counted from the lowest at each wavevector.", "The phonons' mesh has 729 wavevectors, and a listed mode's share of the heat is that of all its equivalent wavevectors together. The modes nearest Γ also stand for the longer waves that the mesh misses, so their shares, and those of the lowest frequencies, depend on the mesh.", "Tunnelling between branches is in the conductivity, and is left out of the shares of the heat and of the medians.", "An element's sites are numbered in the order in which the structure lists them.", "Wavevectors q are in the reciprocal axes of the conventional cell.", "The remaining notes are on the crystal's structure and ground state.", "The gap in r²SCAN+rVV10 is typically 20 to 30% too narrow, by our tests."], "structure": {"cell": {"a": 6.577, "b": 6.656, "c": 6.823, "alpha": 85.2, "beta": 87.94, "gamma": 81.31}, "sites": [["Y", "2i", 0.2066, 0.2015, 0.0695], ["As", "2i", 0.3087, 0.7633, 0.7933], ["S", "2i", 0.079, 0.0348, 0.7386], ["S", "2i", 0.115, 0.5279, 0.7682], ["S", "2i", 0.3991, 0.7744, 0.0984], ["S", "2i", 0.4215, 0.2607, 0.3897]], "relaxed_in": "r²SCAN+rVV10", "starting_structure": "a calculated one from the Alexandria database"}, "values": {"conductivity_W_per_m_K": 1.2, "conductivity_by_axis_W_per_m_K": {"a": 1.8, "b": 1.3, "c": 0.52}, "principal_conductivities_W_per_m_K": [0.51, 1.3, 1.9], "isotopically_pure_conductivity_W_per_m_K": 1.2, "conductivity_in_100_nm_grains_W_per_m_K": 1.0, "conductivity_by_axis_within_one_100_nm_grain_W_per_m_K": {"a": 1.5, "b": 1.1, "c": 0.42}, "frequency_below_which_heat_is_carried_in_100_nm_grains_cm-1": {"50%": 40, "90%": 126}, "percent_of_heat_by_the_lowest_three_branches_in_100_nm_grains": 78, "lattice_thermal_diffusivity_mm2_per_s": 0.75, "isochoric_heat_capacity_MJ_per_m3_K": 1.64, "heat_carriers": {"median_free_path_nm": 14, "median_speed_km_per_s": 2.0, "median_lifetime_ps": 6.7, "percent_of_heat_capacity_that_carries_half_the_heat": 1.1}, "heat_carriers_along_the_best_direction": {"median_speed_km_per_s": 1.8, "median_lifetime_ps": 6.2, "percent_of_heat_capacity_that_carries_half_the_heat": 0.71}, "heat_carriers_along_the_worst_direction": {"median_speed_km_per_s": 1.1, "median_lifetime_ps": 10, "percent_of_heat_capacity_that_carries_half_the_heat": 0.31}, "frequency_below_which_heat_is_carried_cm-1": {"50%": 36, "90%": 107}, "percent_of_heat_by_frequency_cm-1": {"0 to 20": 15, "20 to 40": 43, "40 to 60": 21, "60 to 80": 6, "80 to 100": 4, "100 to 120": 2, "120 to 140": 2, "140 to 160": 2, "160 to 180": 1, "over 180": 5}, "percent_of_heat_by_branch": {"1": 24, "2": 31, "3": 28, "4": 4, "5": 2, "6": 1, "7 to 36": 12}, "modes_that_carry_the_most_heat": [{"branch": 3, "at": "q = (1/9, 0, 0)", "equivalent_wavevectors": 2, "frequency_cm-1": 28, "speed_km_per_s": 4.8, "lifetime_ps": 19, "percent_of_heat": 2.9}, {"branch": 2, "at": "q = (0, 1/9, 0)", "equivalent_wavevectors": 2, "frequency_cm-1": 12, "speed_km_per_s": 2.8, "lifetime_ps": 38, "percent_of_heat": 1.9}, {"branch": 3, "at": "q = (0, 1/9, 0)", "equivalent_wavevectors": 2, "frequency_cm-1": 24, "speed_km_per_s": 4.0, "lifetime_ps": 15, "percent_of_heat": 1.6}, {"branch": 3, "at": "q = (1/9, 0, 1/9)", "equivalent_wavevectors": 2, "frequency_cm-1": 27, "speed_km_per_s": 4.0, "lifetime_ps": 17, "percent_of_heat": 1.6}, {"branch": 2, "at": "q = (1/9, 1/9, 1/9)", "equivalent_wavevectors": 2, "frequency_cm-1": 20, "speed_km_per_s": 2.8, "lifetime_ps": 28, "percent_of_heat": 1.3}, {"branch": 1, "at": "q = (0, 0, 1/9)", "equivalent_wavevectors": 2, "frequency_cm-1": 8, "speed_km_per_s": 1.9, "lifetime_ps": 55, "percent_of_heat": 1.2}, {"branch": 3, "at": "q = (1/9, 0, −1/9)", "equivalent_wavevectors": 2, "frequency_cm-1": 34, "speed_km_per_s": 4.5, "lifetime_ps": 10, "percent_of_heat": 1.2}, {"branch": 2, "at": "q = (1/9, 1/9, 0)", "equivalent_wavevectors": 2, "frequency_cm-1": 22, "speed_km_per_s": 3.0, "lifetime_ps": 21, "percent_of_heat": 1.2}], "heat_capacity_weighted_anharmonic_linewidth_percent_of_frequency": 3.9, "cubic_forces_at_classical_thermal_displacements_percent_of_harmonic": 25, "four_phonon_percent_of_heat_carrying_phonons_scattering": 14, "tunnelling_percent_of_conductivity": 13}, "ground_state": {"method": "r²SCAN+rVV10", "program": "dft", "energy_above_hull_meV_per_atom": 67, "magnetic_order": "none"}, "notes_on_the_results": {"notes": ["The direction of the lowest principal value lies 4° from the normal to a and b.", "The conductivity would be 15% higher without four-phonon scattering, and 1% lower in the relaxation-time approximation.", "Our own correction for the longest sound waves, which phono3py's mesh samples poorly, gives 10% of the conductivity.", "The grains' walls are taken to scatter every phonon. The conductivity in grains includes 0.17 W/(m K) of tunnelling, which was calculated again with the walls' scattering added to the modes' widths. The values by axis within one grain include tunnelling.", "Tunnelling isn't calculated again for the mean values without four-phonon scattering and with one isotope of each element, but is held at 0.16 W/(m K).", "By the fitted force constants, the lowest optical mode at Γ is 81 cm⁻¹, with 40% of its kinetic energy on As, 38% on S (12% on S1) and 22% on Y; and the lowest mode of the waves that double the cell, at q = (0, 0, 1/2), is 23 cm⁻¹, moving the atoms mostly along b, with 39% of its kinetic energy on S (13% on S2 and 12% on S1), 37% on Y and 24% on As. Under 40 cm⁻¹ the fit can be off by tens of cm⁻¹, and can hide a weak instability. A mode can be low because its atoms are heavy, so these shares needn't show which atom is held most loosely.", "A separate calculation of its harmonic spectrum, by frozen waves, found no imaginary mode at its own wavevectors."]}, "run_times": {"this_property": ["Drawing of randomly displaced supercells: 2 s on 4 vCPUs (AMD EPYC).", "r²SCAN+rVV10 single point, 146 runs: from 5 s (36 atoms, 6 k-points) to 32 s (60 atoms, 12 k-points) on 16 vCPUs, summing to 33 min.", "r²SCAN DFPT permittivity and Born charges with their ground state (12 atoms, 48 k-points, further k-points of its own for the field's response): 45 s on 16 vCPUs (Intel Xeon).", "phono3py and FourPhonon, phonon Boltzmann transport with three-phonon scattering and randomly sampled four-phonon processes, after a fit of force constants to given forces (12 atoms, 729 three-phonon q-points): 7.8 min on 16 vCPUs (AMD EPYC).", "Together these used 11 vCPU-hours."]}}